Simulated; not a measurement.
{"property": "XPS core-level shifts at a defect", "host": "zinc-blende GaAs", "formula": "GaAs", "space_group": "F-43m", "defect": "Cu on a site of Ga next to Se on a site of As", "symbol": "Cu_Ga–Se_As(-1)", "charge": -1, "series": ["Core-level shifts of Cu in zinc-blende GaAs", "Core-level shifts of Se in zinc-blende GaAs", "Core-level shifts of the host's atoms around a guest on a site of Ga next to Se on a site of As in zinc-blende GaAs"], "method": "Every value is calculated by DFT, and not measured, in the plane-wave PAW program VASP 6.6.1. The cell has 216 sites, on a lattice from r²SCAN in our DFT code, with one mean-value k-point, a cutoff of 410 eV, a finer grid for the density than usual and the PAW files As_GW, Cu, Ga_GW and Se_GW. The start is the lowest state of this charge in an earlier search of many sites, shapes and spins, in r²SCAN and HSE06. Its relaxation is in the meta-GGA r²SCAN, as a closed shell. That state's bonds, charges and core levels are used to choose at most three atoms, within 5.5 Å of the defect. On that structure, r²SCAN, the screened hybrid HSE06 and the GGA PBEsol give each one's binding energy as the difference of two total energies (ΔSCF), without and with a whole core hole. Its electron leaves the cell, the valence electrons relax, and the atoms and the other core electrons are held. The hole has no spin, and there is no spin–orbit coupling. Such an energy holds a constant of the PAW file, so only its shift is given, from a reference in the same supercell. Our own code aligns each cell with the perfect one by its far atoms' core levels, and takes out the potential of a charged defect's images, as Kumagai and Oba's point charges (Phys. Rev. B 89, 195205) in the crystal's calculated static permittivity. Bader charges are from critic2, with the smooth valence density summed in the whole density's basins, so they can differ from all-electron ones. The warm-ups start from neutral atoms' density, which in a charged cell draws a harmless warning from VASP's mixer (BRMIX).", "definitions": "A positive shift is to a higher binding energy. It's that between two peaks of one sample, with one Fermi level, in the limit of few defects. A defect that moves the Fermi level also moves all the peaks together, which isn't counted. A charged defect's own potential is counted, with no screening by free carriers or by a nearby defect of the other sign. The initial-state part is from the Kohn–Sham core level in the ground state, and the screening part is the rest, which is negative where the electrons screen the hole better than at the reference. The final state is the one that an SCF with a closed shell reached, and there are no satellites, widths or intensities. Few atoms lie beside a dilute defect, so a shift doesn't show that its peak could be seen. A small v is a vacancy.", "lab_check": "This method missed its lab check, whose mark was a mean miss of 25%. On 36 shifts of a host's atom with one or two known bonds changed, r²SCAN's mean miss was 0.63 eV, or 56% of the measured shifts' mean size (59% in HSE06 and 52% in PBEsol). Of the 34 that were measured at 0.3 eV or more, it gave 33 the right sign and 1 almost no shift, but it gave the smaller shift of Si–H in silicon the wrong sign. All are lines of O, C, Si, Ge or As, so no metal's line was checked, and none was measured at a lone defect in a bulk crystal. They are of the same bond at a surface, at an interface or in a film, where its strain, screening and charge differ. Our shift was too large in 13 of the 14 where our defect was charged (mostly O–H), and too small in 15 of the 22 where it was neutral. On 6 shifts between two forms of a guest, mostly in heavily doped or implanted samples, r²SCAN's mean miss was 2.55 eV (89%), with every sign right. Most of that miss is from two shifts in SiO₂ between forms of opposite charge, which it made about 2.5 times too large.", "known_error": "In our tests in r²SCAN, a cell about twice as large moved 35 shifts at 16 charged defects by a mean 0.02 eV (1.5% of their mean size) and at most 0.08, and 12 shifts at 6 neutral ones by a mean 0.04 eV (6%) and at most 0.15, at a deep defect in silicon. A cutoff of 600 eV with harder PAW files for the light elements moved 20 shifts by a mean 0.01 eV (0.7%). Like atoms' core levels in the perfect cells differ by up to 0.04 eV, and mostly by under 0.01, so a shift of under 0.1 eV means little. Searching 61 defects again, with three times the random moves, found a lower state at 7 of their 183 stable charges (4%).", "notes": ["With one k-point, atoms that should be alike beside a deep defect in silicon can differ in their places and shifts, and the most shifted of them is the one given. This host's narrow gap probably gives it the same error.", "This PAW file for As freezes the shallow 3d shell that holds the hole, which can put its shifts off, above all beside O or F. "], "lines": [{"line": "Cu 2p", "atom": "Cu1", "which": "the defect's own Cu", "neighbours_in_r²SCAN": "3 As at 2.35 Å and 1 Se at 2.46 Å", "Bader_charge_in_r²SCAN_e": 0.23, "against": "the line of Cu_Ga(-2) in the same crystal", "shift_eV": {"r²SCAN": 0.27, "HSE06": 0.29, "PBEsol": 0.24}, "agreement_between_methods": "The three methods agree on the sign. They span 0.05 eV, or 19% of their mean size.", "parts_in_r²SCAN_eV": {"initial_state": 0.12, "screening": 0.15}, "alignment_and_images_included_in_r²SCAN_eV": 0.17, "reference_sites_in_r²SCAN": [{"neighbours": "4 As at 2.35 to 2.36 Å", "Bader_charge_e": 0.18}]}, {"line": "Se 3d", "atom": "Se2", "which": "the defect's own Se", "neighbours_in_r²SCAN": "1 Cu at 2.46 Å and 3 Ga at 2.50 Å", "Bader_charge_in_r²SCAN_e": -0.7, "against": "the line of Se_As(+1) in the same crystal", "shift_eV": {"r²SCAN": -0.7, "HSE06": -0.73, "PBEsol": -0.64}, "agreement_between_methods": "The three methods agree on the sign. They span 0.09 eV, or 13% of their mean size.", "parts_in_r²SCAN_eV": {"initial_state": -0.75, "screening": 0.05}, "alignment_and_images_included_in_r²SCAN_eV": -0.35, "reference_sites_in_r²SCAN": [{"neighbours": "4 Ga at 2.56 Å", "Bader_charge_e": -0.73}]}, {"line": "As 3d", "atom": "As4", "which": "the As whose bonds the defect changes most, or one of several such, which is on or near a site of its own, 2.4 Å from the nearest part of the defect", "neighbours_in_r²SCAN": "1 Cu at 2.35 Å and 3 Ga at 2.42 to 2.43 Å", "Bader_charge_in_r²SCAN_e": -0.59, "against": "the line of As in the perfect crystal", "shift_eV": {"r²SCAN": -0.69, "HSE06": -0.73, "PBEsol": -0.62}, "agreement_between_methods": "The three methods agree on the sign. They span 0.11 eV, or 16% of their mean size.", "parts_in_r²SCAN_eV": {"initial_state": -0.71, "screening": 0.02}, "alignment_and_images_included_in_r²SCAN_eV": -0.18, "reference_sites_in_r²SCAN": [{"neighbours": "4 Ga at 2.45 Å", "Bader_charge_e": -0.67}]}], "structure_in_r²SCAN": {"shape": "One Cu lies on a 4-fold site of Ga, with 3 As at 2.35 Å and 1 Se at 2.46 Å. One Se lies on a 4-fold site of As, with 1 Cu at 2.46 Å and 3 Ga at 2.50 Å. Those two atoms are 2.46 Å apart.", "largest_force_eV_per_Å": 0.03, "triplet_above_the_closed_shell_at_this_structure_and_k_point_eV": 1.35, "nearest_and_most_shifted_atoms": {"columns": "atom, x, y and z (Å from the defect's middle), Bader charge (e), and initial-state shift (eV; As 3d, Cu 2p, Ga 2p and Se 3d) from its own site in the perfect crystal, or for one of the defect's own atoms from its reference. The initial-state shifts of Ga are rough here, with the d shell frozen, which has moved them by up to 0.6 eV, or more than their size", "rows": ["Cu1 -0.711 0.711 0.712 +0.23 +0.12", "Se2 0.711 -0.711 -0.711 -0.70 -0.75", "As3 -2.061 2.061 -0.660 -0.59 -0.70", "As4 0.661 2.065 2.060 -0.59 -0.71", "As5 -2.065 -0.661 2.060 -0.59 -0.71", "Ga6 2.160 -2.159 0.726 +0.72 +0.12", "Ga7 2.160 0.726 -2.161 +0.72 +0.12", "Ga8 -0.726 -2.160 -2.161 +0.72 +0.12", "Ga9 -3.501 3.501 0.661 +0.66 -0.37", "Ga10 -3.503 0.658 3.504 +0.66 -0.37", "Ga11 -0.657 3.503 3.504 +0.66 -0.37", "Ga12 -0.771 -2.086 3.523 +0.65 -0.37", "Ga13 2.086 0.771 3.523 +0.65 -0.37", "Ga14 -3.523 0.768 -2.086 +0.65 -0.37", "Ga15 -0.768 3.523 -2.086 +0.65 -0.37", "Ga16 -3.525 -2.089 0.771 +0.65 -0.37", "Ga17 2.090 3.525 0.770 +0.65 -0.37"]}, "references": {"Cu_Ga(-2)": "One Cu lies on a 4-fold site of Ga, with 4 As at 2.35 to 2.36 Å.", "Se_As(+1)": "One Se lies on a 4-fold site of As, with 4 Ga at 2.56 Å."}, "primitive_cell_Å": ["2.8340 -2.8341 0.0000", "-2.8340 0.0000 -2.8340", "2.8340 2.8341 0.0000"], "supercell_matrix": [[3, 6, 3], [3, 0, 3], [3, 0, -3]], "nearest_image_Å": 17}, "run_times": ["r²SCAN relaxation in VASP, with core levels and a triplet's single point, 3 runs (216 atoms): 892 to 2,757 s each on 16 vCPUs (AMD EPYC, Intel Xeon).", "r²SCAN relaxation of the perfect cell in VASP, with core levels (216 atoms): 655 s on 16 vCPUs (AMD EPYC).", "r²SCAN single point in VASP, and its Bader charges in critic2, 4 runs (216 atoms): 850 to 1,729 s each on 16 vCPUs (AMD EPYC, Intel Xeon).", "r²SCAN single points without a core hole and with each, in VASP, from a semilocal warm-up, 4 runs (216 atoms): 1,046 to 2,955 s each on 16 vCPUs (AMD EPYC, Intel Xeon).", "HSE06 single point without a core hole, in VASP, from a semilocal warm-up, 4 runs (216 atoms): 1,531 to 3,337 s each on 16 vCPUs (AMD EPYC).", "HSE06 single point with a core hole, in VASP, from a semilocal warm-up, 6 runs (216 atoms): 1,321 to 2,641 s each on 16 vCPUs (AMD EPYC, Intel Xeon).", "PBEsol single points without a core hole and with each, in VASP, from a semilocal warm-up, 4 runs (216 atoms): 545 to 1,127 s each on 16 vCPUs (AMD EPYC, Intel Xeon).", "PBEsol single point without a core hole, in VASP, from a semilocal warm-up (216 atoms): 140 s on 16 vCPUs (Intel Xeon)."]}